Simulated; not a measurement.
{"formula": "TiP2O6F2", "space_group": "P-3", "property": "lattice thermal conductivity", "of": {"temperature_K": 600}, "method": {"name": "the phonons' Boltzmann equation with three-phonon, four-phonon and isotope scattering, and wave-like tunnelling between branches, on forces from r²SCAN+rVV10", "program": "The DFT code, phono3py 4.13 and FourPhonon 1.3, with our own scripts for the force constants", "known_error": "Our test against measurement left out runs that failed such a check."}, "notes": ["The crystal is taken as perfectly ordered, and any mixing of its elements on one kind of site, as in a solid solution, would usually lower the conductivity, and greatly if their masses differ widely.", "Wavevectors q are in the reciprocal axes of the conventional cell.", "The remaining notes are on the crystal's structure and ground state.", "In a wide-gap oxide of Ti, V, Nb, Ta, Mo or W, the gap in r²SCAN+rVV10 is typically 0 to 15% below the measured edge of absorption, by our tests."], "caution": "Some of these results are doubtful; see the notes after them.", "values": {"conductivity_W_per_m_K": null}, "structure": {"cell": {"a": 5.057, "c": 6.332}, "sites": [["Ti", "1a", 0, 0, 0], ["P", "2d", "1/3", "2/3", 0.2405], ["O", "6g", 0.0914, 0.3479, 0.1763], ["F", "2d", "1/3", "2/3", 0.4841]], "relaxed_in": "r²SCAN+rVV10", "starting_structure": "a calculated one from the Open Quantum Materials Database"}, "ground_state": {"method": "r²SCAN+rVV10", "program": "dft", "energy_above_hull_meV_per_atom": 0, "magnetic_order": "none"}, "notes_on_the_results": {"notes": ["The conductivity isn't settled, since much of the heat would pass by tunnelling between modes, which this method overestimates in a crystal of weakly bound layers, chains or molecules.", "The solution itself came to 2.08 W/(m K), as a mean over directions. That and the figures below may be far off, and count as no values. The force constants were fitted to the forces in 128 randomly displaced supercells, with Born charges found by perturbation theory with r²SCAN.", "By direction, the solution came to 2.66 W/(m K) in the plane of a and b, and 0.90 along c. The lowest isn't settled, since much of it is tunnelling between modes, which this method overestimates across weakly bound layers or chains.", "The heat capacity is 2.79 MJ/(m³ K). In displacements as large as classical thermal motion's, the cubic forces are 18% of the harmonic ones. The strongest bonds set that figure, which says little of a loosely held atom. Over all the modes, most of which carry little heat, the phonons' widths are on average 7.7% of their frequencies, and would be 3.7% without four-phonon scattering. Four-phonon collisions make 31% of the scattering of those that carry the heat.", "Half of the heat is carried by phonons below 68 cm⁻¹, and nine tenths below 413, in a spectrum that reaches 1272 and whose widest gap runs from 628 to 898. Half is carried by free paths of over 6.0 nm, in modes that hold 0.98% of the heat capacity. Half is carried by phonons that are faster than 3.4 km/s, and half by those that live longer than 1.7 ps. These medians follow whichever modes still carry the heat, so more scattering can raise them.", "By frequency, in steps of 100 cm⁻¹ from zero, the shares of the heat are 63, 14, 4, 7, 6 and 2%, with 3% above 600. By branch, counted from the lowest at each wavevector, the first 6 carry 12, 33, 23, 3, 2 and 1%, and the other 27 together 26%.", "These are the 8 modes with the largest shares of the heat on this mesh of 1,089 wavevectors, each with its number of equivalent wavevectors, its frequency, speed and lifetime, and their joint share: branch 2 at q = (1/11, 0, 0), ×6, 31 cm⁻¹, 4.4 km/s, 16 ps, 6.3%; branch 3 at q = (1/11, 0, 0), ×6, 41 cm⁻¹, 5.9 km/s, 7.5 ps, 5.4%; branch 2 at q = (0, 1/11, 1/9), ×6, 31 cm⁻¹, 3.8 km/s, 13 ps, 3.3%; branch 3 at q = (1/11, 0, 1/9), ×6, 44 cm⁻¹, 5.3 km/s, 5.7 ps, 2.7%; branch 3 at q = (0, 0, 1/9), ×2, 18 cm⁻¹, 3.0 km/s, 40 ps, 2.2%; branch 2 at q = (1/11, 0, 1/9), ×6, 36 cm⁻¹, 4.4 km/s, 6.6 ps, 2.2%; branch 1 at q = (1/11, 0, 0), ×6, 17 cm⁻¹, 2.7 km/s, 14 ps, 2.1%; branch 3 at q = (0, 1/11, 1/9), ×6, 47 cm⁻¹, 5.5 km/s, 3.4 ps, 1.8%. The modes nearest Γ also stand for the longer waves that the mesh misses, so their shares, and those of the lowest frequencies, depend on the mesh. The four-phonon rates are sampled at random, so the lifetime and share of a mode that is scattered mostly that way can be far off.", "It would be 46% higher without four-phonon scattering, the same with one isotope of each element, and the same by relaxation times, which treat every collision as resisting the flow. Tunnelling between modes gives 29% of it, or 0.60 W/(m K), which is left out of the shares of the heat above. Our own correction for the longest sound waves, which phono3py's mesh samples poorly, gives 9% of the conductivity. In grains of 100 nm, whose walls scatter every phonon, it is 1.85 W/(m K), or 89% as much. That includes 0.61 W/(m K) of tunnelling, which was calculated again with the walls' scattering added to the modes' widths. Of the heat in those grains, tunnelling aside, half is carried below 81 cm⁻¹ and nine tenths below 431, and the lowest three branches carry 63%. Tunnelling isn't calculated again for the mean values without four-phonon scattering and with one isotope of each element, but is held at 0.60 W/(m K).", "By the fitted force constants, the lowest optical mode at Γ is 91 cm⁻¹, with 71% of its kinetic energy on O and 19% on F; and the lowest mode of the waves that double the cell, at A, is 47 cm⁻¹, moving the atoms mostly perpendicular to c, with 43% of its kinetic energy on O, 26% on P and 22% on Ti. A mode can be low because its atoms are heavy, so these shares needn't show which atom is held most loosely.", "At 600 K its phonons are strongly damped. Heat then also shifts their frequencies, which is left out, and can change the value by a third or more. The widths and the four-phonon share may be too high, and the conductivity too low, since the crystal has stiff bonds, with phonons up to 1272 cm⁻¹, and where such bonds swing, as in a molecular ion, this method can overstate four-phonon scattering.", "A separate calculation of its harmonic spectrum, by frozen waves, found no imaginary mode at its own wavevectors.", "The remaining notes are on the crystal's structure and ground state.", "The crystal's relaxation moved far from the starting structure."]}, "run_times": {"this_property": ["Drawing of randomly displaced supercells: 1 s on 4 vCPUs (AMD EPYC).", "r²SCAN+rVV10 single point, 78 runs: from 5 s (55 atoms, 2×2×2 k-mesh) to 21 s (55 atoms, 12 k-points) on 16 vCPUs, summing to 11 min.", "r²SCAN+rVV10 single point, 54 runs: from 8 s (33 atoms, 6 k-points) to 28 s (44 atoms, 6 k-points) on 4 vCPUs, summing to 14 min.", "r²SCAN DFPT permittivity and Born charges with their ground state (11 atoms, 81 k-points, further k-points of its own for the field's response): 8 s on 16 vCPUs (Intel Xeon).", "phono3py and FourPhonon, phonon Boltzmann transport with three-phonon scattering and randomly sampled four-phonon processes, after a fit of force constants to given forces (11 atoms, 1,089 three-phonon q-points): 6.5 min on 16 vCPUs (AMD EPYC).", "Together these used 5.6 vCPU-hours."]}}